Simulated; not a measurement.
{"formula": "Y2Sc6Zr", "space_group": "P6/mmm", "property": "orbital make-up of the electronic states", "method": {"name": "r²SCAN, with Löwdin's projections of the states", "program": "our DFT code", "known_error": "In our tests on 61 crystals, our DFT code and VASP agreed within 0.05 eV on a centre and 1 point on a share nine times in ten, but another choice of orbitals often changes a share by 10 to 60% of itself, and typically moves a centre by 0.1 eV, or by 0.3 for an early metal's d and 0.7 for a metal's p."}, "notes": ["Our DFT code projects the states on free atoms' orbitals, made orthogonal by Löwdin's method, and our own script averages over energy, so counts and shares are approximate.", "A shell's centre is the mean energy of the middle 80% of its filled states, over all its element's atoms, and its marks are the means around their 10% and 90% points. Its count includes its share of the bonds, so a formally empty shell has one too.", "Energies are from the Fermi level, and states are counted down to −17 eV. A shell may have gaps between its marks, so its centre is a mean and needn't be a level. Weight in a distant band can pull a mark far out, and the centre too.", "Densities of states are of both spins, and are converged to about 5%, except beside narrow peaks and in dips. Those at the Fermi level are averaged over about 0.1 eV, so beside a steep edge they take in its tail.", "The rest of the states lies in shells that aren't named, such as most elements' outer s, or in no orbital, as between the atoms. Most metals' empty p shells aren't projected on, so their neighbours' counts and shares take in part of that weight.", "The d shells of Y and Sc are wide enough to take in part of the neighbours' states, so their weight in the filled states and at the Fermi level can be too high."], "caution": "The crystal's structure or ground state is in some doubt; see the notes after the results.", "structure": {"cell": {"a": 9.14, "c": 3.25}, "sites": [["Y", "2c", "1/3", "2/3", 0], ["Sc", "6k", 0.3241, 0, 0.5], ["Zr", "1a", 0, 0, 0]], "relaxed_in": "r²SCAN", "starting_structure": "a calculated one from the Alexandria database"}, "values": {"filled_shells": {"Y 4d": {"electrons_per_atom": 2.3, "centre_eV": -1.06, "lower_mark_eV": -2.2, "upper_mark_eV": -0.3}, "Sc 3d": {"electrons_per_atom": 1.8, "centre_eV": -0.83, "lower_mark_eV": -1.9, "upper_mark_eV": -0.2}, "Zr 4d": {"electrons_per_atom": 3.1, "centre_eV": -0.98, "lower_mark_eV": -2.0, "upper_mark_eV": -0.2}}, "states_at_the_fermi_level_per_eV_per_atom": 1.28, "mean_states_per_eV_per_atom_in_ranges_from_the_fermi_level": {"−1.5 to 0 eV": 1.24, "−0.3 to 0 eV": 1.41, "0 to 0.3 eV": 1.53, "0 to 1.5 eV": 1.4}, "shares_at_the_fermi_level_percent": {"Sc 3d": 59, "Y 4d": 16, "Zr 4d": 9, "the rest": 16}, "states_at_the_fermi_level_per_eV_per_atom_of_its_element": {"Y 4d": 0.91, "Sc 3d": 1.14, "Zr 4d": 1.06}}, "ground_state": {"method": "r²SCAN", "program": "our DFT code", "energy_above_hull_meV_per_atom": 91, "magnetic_order": "antiferromagnetic", "kind_of_order_is_decided_in_this_method": false}, "notes_on_the_results": {"notes": ["Within 1.5 eV of the Fermi level the density of states, per eV and atom and averaged over about 0.1 eV, is highest (1.80) at +1.25 eV. Within 1.5 eV of the Fermi level it is lowest (0.61) at +0.65 eV.", "The remaining notes are on the crystal's structure and ground state.", "The magnetic order is undecided, since the lowest states are too close to rank with confidence. DFT often gives a metal weak moments that the real one lacks, so this one's may not be real.", "In its magnetic order, a distortion strains the crystal by up to 0.7%, which is averaged out in the structure that is given."]}, "run_times": {"this_property": ["Our DFT code, r²SCAN single point with density of states, 2 runs (18 atoms, 132 k-points, 800-point k-mesh for the density of states, spin-polarised): 1.8 to 6.8 min each on 16 vCPUs."]}}